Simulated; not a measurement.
{"subject": "Diffusion of one Ni adatom on Cu(100) under 3% of biaxial tension", "series": ["Adatoms on Cu(100) under 3% of biaxial tension, in which the adatom changes", "Ni adatoms on Cu(100), under strain, in which the biaxial strain changes"], "substrate": "The cell has Cu₈₀ and one adatom, in 10.37 × 10.37 Å at 90°, and is 22.6 Å high. It was cut from the fcc crystal (a = 3.561 Å in r²SCAN+rVV10), with close-packed rows along x, and its lowest 32 atoms are held. The clean slab was relaxed in each semilocal method, also from one random shake, which found nothing lower by over 0.02 eV. No other reconstruction was tried, whatever the real face does.", "method": {"r²SCAN+rVV10": "Plane-wave PAW in the DFT code, with a cutoff of 510 eV (the middle of a smooth one), 3 × 3 k-points centred on Γ, Gaussian smearing of 0.15 eV extrapolated to zero, and a dipole correction. Spin is collinear, with a free moment. Each site and saddle is converged to 0.03 eV/Å on DFT's own forces, and each saddle's DFT curvature along its path is negative or nearly zero, unless a doubt says otherwise. Forces had an SCF tolerance of 1e-6 eV an atom, which is looser than the default. Each energy had the default, and the program's search for lower electronic states.", "PBEsol": "Converged in the same way at its own lattice constant (+0.1%), with a cutoff of 420 eV. Its points began at r²SCAN+rVV10's, and it had no search of its own for other sites or paths.", "RPBE": "Converged in the same way at its own lattice constant (+3.2%), with a cutoff of 420 eV. Its points began at r²SCAN+rVV10's, and it had no search of its own for other sites or paths.", "search": "The learned potential PET-OMat-S v1.0.0, corrected to this case's 17 r²SCAN+rVV10 points, proposed the structures. From 5 unlike places it found 1 site and traced 1 path between sites, and 2 exchanges with one surface atom, of which DFT followed the lowest if it came within about 0.6 eV of the hops. Every energy here is DFT's, but which sites a saddle joins, and the stability of each point in other directions, rest on that corrected potential.", "left_out": "The energies have no zero-point or thermal part, and no spin–orbit coupling. The cell is neutral, and the surface has no defects but those named."}, "known_errors": ["No measurement on a strained, capped, alloyed or partly covered metal was compared. Against 87 measured barriers on flat faces, mostly of metals, r²SCAN+rVV10's median error is 26% (0.08 eV), more often too high than too low, which misses our mark of 20%. Between cases that share an adatom or a substrate and differ by over 0.1 eV, it has the right order in 169 of 186 pairs, with a mean error of 47% of the mean difference. The measurements have errors too, and those of different laboratories sometimes differ severalfold. On the 67 that all three have, the median errors are 25% in r²SCAN+rVV10, 26% in PBEsol and 19% in RPBE.", "Against 26 measured adsorption energies of metal atoms, nearly all on metals, r²SCAN+rVV10's median error is 26% (0.53 eV; always guessing the measured median gives 15%), and it binds too strongly in 21. That misses our mark of 10%.", "A harder search from other starts, begun on another potential, was made for 24 random cases of this sort. It changed none of 31 barriers by over 0.03 eV, and 2 more had a value in only one of the searches. Rearranged structures are only met by chance, and it met one over 0.1 eV below the usual search's lowest in 1 of those cases. In one its lowest site was 1.6 eV (20%) higher.", "In 15 random cases on flat metals, two more layers with a finer k-mesh and more vacuum changed barriers by a mean of 0.01 eV (2% of their mean size) and at most 0.03 eV, and adsorption energies by a mean of 0.04 eV (1% or less of their mean size) and at most 0.14 eV. In 1 case the larger cell gave no barrier. In one more the two cells' lowest sites were unlike structures, 2.8 eV apart.", "In 11 random cases on flat metals, a wider cell changed barriers by a mean of 0.01 eV (3% of their mean size) and at most 0.07 eV, and adsorption energies by a mean of 0.04 eV (1% of their mean size) and at most 0.11 eV. In one more the two cells' lowest sites were unlike structures, 1.1 eV apart."], "meanings": "An adsorption energy is from the clean slab and the free atom, and is negative where the atom binds. A barrier for hopping is the highest saddle on the lowest route that was found from the adatom's lowest site to a copy of it, less that site's energy. A structure counts as rearranged, and not as a site, if an atom of the slab has left its place, or if the adatom lies over 2 Å below where it would touch the slab from above (by covalent radii). In an exchange the adatom takes a surface atom's place, and that atom becomes the adatom. Its barrier also counts from the lowest site.", "energies_eV": {"barrier for hopping, in the easiest direction": {"r²SCAN+rVV10": 0.748, "PBEsol": 0.946, "RPBE": 0.799}, "barrier for exchange with a surface atom": {"r²SCAN+rVV10": 0.505, "PBEsol": 0.446, "RPBE": 0.386}, "adsorption energy": {"r²SCAN+rVV10": -3.493, "PBEsol": -4.147, "RPBE": -3.003}}, "agreement_between_methods": ["The barrier for hopping spans 0.198 eV among these 3 methods, or 24% of their mean size.", "The adsorption energy spans 1.144 eV among these 3 methods, or 32% of their mean size.", "Of the easiest hop and exchange, exchange is lower in r²SCAN+rVV10, PBEsol and RPBE.", "They agree on the sign of each energy that more than one of them gives."], "rates_per_second": {"about": "At 25, 100, 250 and 400 °C, for crossing one copy of that saddle from the site that its barrier counts from, by transition-state theory with no tunnelling or recrossing. Every method takes r²SCAN+rVV10's prefactors, which treat the adatom alone, on a held slab, as a quantum harmonic oscillator. The prefactors haven't been checked against measurements, and an error of 0.1 eV in a barrier changes a rate 49-fold at 25 °C and 5.6-fold at 400 °C.", "hopping, in the easiest direction": {"prefactor": "4.6e12, 4.5e12, 4.5e12, 4.5e12 (from vibrations of 4.7, 4.8 and 5.0 THz at the site, and 4.3 and 5.8 THz across the saddle)", "r²SCAN+rVV10": "1.0e0, 3.6e2, 2.8e5, 1.1e7", "PBEsol": "4.7e-4, 7.6e-1, 3.5e3, 3.7e5", "RPBE": "1.4e-1, 7.3e1, 9.0e4, 4.7e6", "fastest_over_slowest": "2.2e3, 4.7e2, 81, 30"}, "exchange with a surface atom": {"prefactor": "4.6e12, 4.5e12, 4.5e12, 4.5e12 (assumed to be that for hopping in the easiest direction, so these rates may be tenfold off or more)", "r²SCAN+rVV10": "1.3e4, 6.8e5, 6.1e7, 7.4e8", "PBEsol": "1.3e5, 4.3e6, 2.3e8, 2.1e9", "RPBE": "1.4e6, 2.8e7, 8.6e8, 5.8e9", "fastest_over_slowest": "1.0e2, 40, 14, 7.8"}}, "routes_in_r²SCAN+rVV10": {"barrier for hopping, in the easiest direction": "Routes of this height span the whole plane. On the corrected potential one of them has 1 move, of 2.6 Å, and advances by (0.0, 2.6) Å.", "barrier for exchange with a surface atom": "On the corrected potential the Cu atom that is pushed out ends 3.6 Å from where the adatom was."}, "sites_and_saddles_in_r²SCAN+rVV10": {"lowest site": {"place": "a fourfold hollow", "nearest_neighbours_A": "2 Cu at 2.34, 2 Cu at 2.35", "height_over_the_clean_slab's_outermost_atom_A": 1.38, "most_displaced_atom_of_the_slab": "Cu, by 0.09 Å", "adatom's_Bader_charge_e": -0.01, "adatom's_Hirshfeld_moment_muB": 0.92, "cell's_moment_muB": 0.95, "change_in_the_work_function_eV": -0.11, "atoms_around_the_adatom_A": "Ni 0.00 0.00 0.00; Cu 1.34 -1.35 -1.36; Cu 1.34 1.35 -1.36; Cu -1.37 -1.35 -1.36; Cu -1.37 1.35 -1.36; Cu -0.02 0.00 -2.97; Cu 2.58 0.00 -3.03; Cu -0.01 2.60 -3.03; Cu -0.01 -2.60 -3.03; Cu -2.62 0.00 -3.03"}, "saddle of the hop": {"energy_over_the_lowest_site_eV": 0.748, "place": "a bridge", "nearest_neighbours_A": "2 Cu at 2.27", "height_over_the_clean_slab's_outermost_atom_A": 1.71, "most_displaced_atom_of_the_slab": "Cu, by 0.12 Å", "adatom's_Bader_charge_e": 0.06, "adatom's_Hirshfeld_moment_muB": 1.09, "cell's_moment_muB": 1.05, "change_in_the_work_function_eV": -0.25, "adatom's_rough_share_of_the_motion_along_the_path": 0.93, "atoms_around_the_adatom_A": "Ni 0.00 0.00 0.00; Cu 0.01 1.40 -1.79; Cu 0.01 -1.40 -1.78; Cu -2.53 1.29 -1.66; Cu -2.53 -1.29 -1.66; Cu 2.54 1.29 -1.66; Cu 2.54 -1.29 -1.66; Cu -1.30 0.00 -3.39; Cu 1.31 0.00 -3.39"}, "saddle of the exchange": {"energy_over_the_lowest_site_eV": 0.505, "nearest_neighbours_A": "1 Cu at 2.23, 2 Cu at 2.25, 1 Cu at 2.37, 1 Cu at 2.48", "height_over_the_clean_slab's_outermost_atom_A": 0.69, "most_displaced_atom_of_the_slab": "Cu, by 1.08 Å, with its neighbours 1 Ni at 2.23, 2 Cu at 2.30, 1 Cu at 2.36, 1 Cu at 2.67 Å", "adatom's_Bader_charge_e": -0.12, "adatom's_Hirshfeld_moment_muB": 0.0, "change_in_the_work_function_eV": 0.09, "adatom's_rough_share_of_the_motion_along_the_path": 0.45, "atoms_around_the_adatom_A": "Ni 0.00 0.00 0.00; Cu -1.57 -1.57 -0.20; Cu 1.92 -0.97 -0.67; Cu -0.97 1.92 -0.67; Cu 0.41 0.41 -2.29; Cu 1.69 1.69 -0.64; Cu 0.33 -2.12 -2.18; Cu -2.12 0.33 -2.19; Cu 3.00 0.42 -2.36; Cu 0.42 3.00 -2.37; Cu -3.70 -0.84 -0.66; Cu -0.84 -3.70 -0.66; Cu -2.22 -2.21 -2.38; Cu 1.72 -3.51 -0.70; Cu -3.51 1.72 -0.70"}, "end of the exchange": {"energy_over_the_lowest_site_eV": -0.3, "nearest_neighbours_A": "1 Cu at 2.34, 1 Cu at 2.41, 1 Cu at 2.42, 2 Cu at 2.43, 2 Cu at 2.55, 2 Cu at 2.64", "height_over_the_clean_slab's_outermost_atom_A": -0.08, "most_displaced_atom_of_the_slab": "Cu, by 2.27 Å, with its neighbours 1 Ni at 2.34, 2 Cu at 2.37, 1 Cu at 2.40 Å", "place": "in the place of the atom that it pushed out", "adatom's_Bader_charge_e": -0.09, "adatom's_Hirshfeld_moment_muB": 0.0, "change_in_the_work_function_eV": -0.07, "atoms_around_the_adatom_A": "Ni 0.00 0.00 0.00; Cu -1.26 -1.26 1.52; Cu 1.29 1.29 -1.59; Cu -1.32 -1.32 -1.55; Cu -1.32 1.29 -1.58; Cu 1.29 -1.32 -1.58; Cu -0.02 2.54 0.08; Cu 2.54 -0.02 0.08; Cu -2.64 0.03 0.10; Cu 0.03 -2.64 0.10; Cu -0.02 -0.02 -3.27; Cu 2.57 2.57 0.08; Cu 2.59 -2.61 0.08; Cu -2.61 2.59 0.08; Cu -2.63 -2.63 0.12; Cu -0.02 2.58 -3.29; Cu 2.58 -0.02 -3.29; Cu -2.61 -0.02 -3.27; Cu -0.02 -2.61 -3.27"}}, "clean_surface": {"work_function_eV": {"r²SCAN+rVV10": 4.54, "PBEsol": 4.58, "RPBE": 4.27}, "top_layer's_d_band_centre_from_the_Fermi_level_eV": {"r²SCAN+rVV10": {"Cu": -2.43}}}, "free_atom": {"moment_muB": {"r²SCAN+rVV10": 2.0, "PBEsol": 2.0, "RPBE": 2.0}}, "run_times": ["r²SCAN+rVV10 relaxation of a bulk metal in the DFT code (1 atoms): 8 s on 8 vCPUs (AMD EPYC).", "r²SCAN+rVV10 relaxation of a clean slab (80 atoms): 387 s on 16 vCPUs (AMD EPYC).", "search for sites and paths on the learned potential PET-OMat-S v1.0.0 (81 atoms): 88 s on 8 vCPUs (AMD EPYC).", "r²SCAN+rVV10 single points that steer the search in the DFT code, 4 runs (81 atoms): 223 to 1,308 s each on 16 vCPUs (AMD EPYC, Intel Xeon).", "search for sites and paths on the learned potential PET-OMat-S v1.0.0, corrected to the DFT points so far, 2 runs (81 atoms): 145 to 199 s each on 8 vCPUs (AMD EPYC).", "r²SCAN+rVV10 points that settle a minimum, and its search for lower states, in the DFT code, 2 runs (81 atoms): 1,664 to 2,018 s each on 16 vCPUs (AMD EPYC, Intel Xeon).", "r²SCAN+rVV10 points that settle a saddle, and its search for lower states, in the DFT code, 2 runs (81 atoms): 1,153 to 2,113 s each on 16 vCPUs (AMD EPYC, Intel Xeon).", "r²SCAN+rVV10 single point of a clean slab, with the search for lower states, in the DFT code (80 atoms): 640 s on 16 vCPUs (AMD EPYC).", "r²SCAN+rVV10 states of a free atom in the DFT code (1 atoms): 150 s on 8 vCPUs (AMD EPYC).", "r²SCAN+rVV10 single points for the adatom's vibrations in the DFT code, 2 runs (81 atoms): 2,258 to 2,422 s each on 16 vCPUs (AMD EPYC 9755, Intel Xeon 6975P-C).", "PBEsol relaxation of a bulk metal in the DFT code (1 atoms): 7 s on 8 vCPUs (AMD EPYC).", "PBEsol relaxation of a clean slab, 2 runs (80 atoms): 22 to 308 s each on 16 vCPUs (AMD EPYC).", "PBEsol single point of a clean slab, with the search for lower states, in the DFT code (80 atoms): 300 s on 16 vCPUs (AMD EPYC).", "PBEsol states of a free atom in the DFT code (1 atoms): 58 s on 8 vCPUs (AMD EPYC).", "PBEsol points that settle a minimum, and its search for lower states, in the DFT code (81 atoms): 369 s on 16 vCPUs (AMD EPYC).", "PBEsol points that settle a saddle, and its search for lower states, in the DFT code, 2 runs (81 atoms): 446 to 478 s each on 16 vCPUs (AMD EPYC).", "RPBE relaxation of a bulk metal in the DFT code (1 atoms): 6 s on 8 vCPUs (AMD EPYC).", "RPBE relaxation of a clean slab, 2 runs (80 atoms): 18 to 238 s each on 16 vCPUs (AMD EPYC).", "RPBE single point of a clean slab, with the search for lower states, in the DFT code (80 atoms): 323 s on 16 vCPUs (AMD EPYC).", "RPBE states of a free atom in the DFT code (1 atoms): 18 s on 8 vCPUs (AMD EPYC).", "RPBE points that settle a minimum, and its search for lower states, in the DFT code (81 atoms): 823 s on 16 vCPUs (AMD EPYC).", "RPBE points that settle a saddle, and its search for lower states, in the DFT code, 2 runs (81 atoms): 456 to 706 s each on 16 vCPUs (AMD EPYC, Intel Xeon)."]}